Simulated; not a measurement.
{"formula": "Ba2Rh3PtSb4", "space_group": "P-4m2", "property": "optical response and colour of a metal", "method": {"name": "r²SCAN", "program": "dft", "known_error": "In our tests on 21 metals, its reflectance near 633 nm missed the measured one by 4 percentage points in the median, but by 19 to 28 in copper, TiN and AuAl₂, and in an earlier test by 38 in VN."}, "notes": ["The spectrum is that of independent particles, without local fields or spin–orbit coupling. The free electrons' damping isn't calculated, but taken as 0.1 eV. The transitions between bands are smeared by 0.1 eV, and their lifetimes, which would smooth peaks and dips, are left out.", "A reflectance is a flat surface's at normal incidence, and the colour is that of its mirror reflection in daylight. They and ε are means over polarisations. The film is free-standing and has that mean ε, and the sunlight is AM1.5G. The sphere is far smaller than the wavelength, and a value for a range is a mean over photon energy.", "The lowest plasmon is taken as the first energy at which ε₁ rises through zero with an ε₂ under 2, or under 5 if that zero is sharp. The strongest peak of energy loss can lie far higher. Over 8 eV ε₁ often grazes zero, so the plasmon can be many eV wide, and another zero could have counted. Its energy hasn't been tested against measurement."], "values": {"unscreened_plasma_energy_of_free_electrons_eV": 4.03, "least_unscreened_plasma_energy_over_polarisations_eV": 2.45, "polarisation_of_plasmon_and_onset": "across c", "lowest_plasmon_eV": 12.64, "interband_onset_eV": null, "reflectance_percent": {"450 nm": 33, "550 nm": 44, "633 nm": 46, "650 nm": 46}, "permittivity_at_633_nm": {"ε1": -1.3, "ε2": 9.9}, "interband_ε2": {"0.5 eV": 54, "0.75 eV": 39, "1 eV": 30, "1.25 eV": 22, "1.5 eV": 12, "2 eV": 10, "3 eV": 6.4, "5 eV": 8.5}, "plasmonic_quality_−ε1/ε2_at_633_nm": 0.13, "colour_CIELAB": {"L*": 72, "a*": -1, "b*": 13, "C*": 13}, "sunlight_absorbed_by_an_opaque_piece_percent": 44, "daylight_through_a_10_nm_film_percent": 44, "width_of_hyperbolic_range_eV": 0.0, "absorption_of_a_small_sphere_in_water_um2_per_um3": {"400 to 700 nm": 27, "700 to 1350 nm": 8.5}, "mean_interband_ε2_from_800_to_2500_nm": 30}, "structure": {"cell": {"a": 4.724, "c": 10.517}, "sites": [["Ba", "2g", 0, 0.5, 0.2495], ["Rh", "1a", 0, 0, 0], ["Rh", "2g", 0, 0.5, 0.6178], ["Pt", "1b", 0.5, 0.5, 0], ["Sb", "1c", 0.5, 0.5, 0.5], ["Sb", "1d", 0, 0, 0.5], ["Sb", "2g", 0, 0.5, 0.8751]], "relaxed_in": "r²SCAN", "starting_structure": "a calculated one from the Alexandria database"}, "ground_state": {"method": "r²SCAN", "program": "dft", "energy_above_hull_meV_per_atom": 43, "magnetic_order": "none"}, "notes_on_the_results": {"notes": ["The free electrons' plasma energy is 4.03 eV (4.6 across c and 2.5 along c). The plasmon is given for light polarised across c, where the crystal conducts best. That polarisation's ε₁ first rises through zero at 1.86 eV, but with an ε₂ of 9.2 that is too damped to count as a plasmon. The lowest zero that is sharp, or has little loss, is the plasmon at 12.64 eV.", "Up to 8 eV, the mean ε₂ of the transitions between bands has a local peak of 8.8 at 5.2 eV. For light polarised across c, the ε₂ of the transitions between bands is already over 1 at 0.3 eV, the lowest energy that is looked at, so no onset is given. A clear window, in which it stays under 1 just above the plasmon, is looked for only where the plasmon lies under 5 eV.", "At 633 nm, by axis, ε is 0.37 + 11i across c and −4.6 + 8.8i along c. Depending on the polarisation, it reflects 42% across c and 54% along c, a contrast of 12 points.", "Between 0.5 and 5 eV, a small sphere of it in water absorbs with its most prominent peak at 2.72 eV, where its cross-section for each volume is 32 μm² per μm³ and ε is 0.08 + 4.8i for the polarisation that absorbs most. By 5 eV that cross-section has risen further, to 40. The sphere's plasmon needs ε₁ near −3.5 and a small ε₂.", "From 5.74 eV to 7.35 eV, ε₁ is negative for one polarisation and positive for another, and that is the widest of several such stretches. But to count as hyperbolic it has to be larger in size than ε₂ in both, and no such range is 0.05 eV wide. Within that stretch it comes nearest at 6.28 eV, where ε is −1.1 + 6.4i across c and 1.6 + 5.4i along c."]}, "run_times": {"this_property": ["r²SCAN single point with independent-particle optics (10 atoms, 256 k-points, 128-point k-mesh for the optics, 174 bands, k·p interpolation between the k-points): 2.6 min on 4 vCPUs (AMD EPYC)."]}}